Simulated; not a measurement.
{"material": "amorphous C₅₂Si₂₄H₁₉O₅ at 2.405 g/cm³", "family": "covalent amorphous films", "design": {"base": "C", "second": "Si", "second_percent": 24, "third": "O", "third_percent": 5, "fourth": "H", "fourth_percent": 19, "packing": 93}, "nominal_atomic_percent": {"C": 52.0, "H": 19.0, "O": 5.0, "Si": 24.0}, "method": "One cell of this glass, which learned potentials quenched from the melt and DFT then relaxed. One cell's values scatter about the glass's. Springs hindered gas molecules from forming while it was hot, and O from bonding to C or H. The density is an input. So fast a quench leaves far more dangling bonds than a real film has, and the composition may really crystallise or unmix. VASP then calculated the cells in r²SCAN+rVV10 at one k-point, without spin. A cell counts as relaxed if no force is over 0.15 eV/Å. A learned potential proposes how the ions follow a strain or a field, and directions in which it slides are pinned. That can leave one cell's modulus a fifth too high. The moduli are Voigt's averages, an upper bound. Neighbours are counted within 0.4 Å of the sum of their covalent radii but not across four-membered rings, and their means are over the atoms other than hydrogen. The mean bond length averages each kind of bond's median, and leaves out bonds to hydrogen. The formation energy is from the elements' crystals and molecules, whose runs had their own cutoff and k-meshes, with no correction. The electrons' responses are plain r²SCAN's. The spectrum is of independent electrons on a finer mesh, with the empty bands raised by HSE06's shift. The index is at 633 nm, from ε∞ in a finite field, with that spectrum's dispersion. A defect's absorption can pull a cell's index below √ε∞.", "check_against_measurements": {"summary": "Against measurements on deposited films, at their measured densities, this method's mean error, and its root-mean-square error in a change, were: Young's modulus 15% high and 31% (9 cases, and 4 with no value); index 31% high and 76% (10 cases, and 7 with no value); dielectric constant κ 4% low and 23% (13 cases, and 1 with no value). Over amorphous materials of all sorts, they were 1% high and 2% for 50 bond lengths, and 1% high and 13% for 53 coordination numbers. The index did no better than predicting no change. No formation energy or thermal conductivity was compared.", "properties": {"Young's modulus": {"bar": "missed, with an error in a change of 31%, against a bar of 22% and 143% for predicting no change", "least_change_taken_as_resolved": "37%"}, "dielectric constant κ": {"bar": "missed, with an error in a change of 23%, against a bar of 15% and 40% for predicting no change", "least_change_taken_as_resolved": "27%"}, "mean bond length": {"bar": "missed, with an error in a change of 2.7% among films, against a bar of 2% and 22% for predicting no change", "least_change_taken_as_resolved": "4%"}, "mean coordination number": {"bar": "missed, with an error in a change of 13% (15% among films), against a bar of 10% and 69% for predicting no change", "least_change_taken_as_resolved": "17%"}}, "failed": {"refractive index": "an error in a change of 76%, against a bar of 3.5% and 18% for predicting no change"}}, "atoms_in_the_cell": {"C": 61, "H": 22, "O": 6, "Si": 28}, "density_g_per_cm3": 2.405, "youngs_modulus_gpa": 204.473, "mean_coordination": 3.684, "mean_bond_length_angstrom": 1.774, "formation_energy_ev_per_atom": 0.076, "pressure_gpa": -2.191, "bulk_modulus_gpa": 110.333, "shear_modulus_gpa": 85.832, "failures": [], "structure_from_the_learned_potential": {"cubic_cell_side_angstrom": 10.417, "positions_angstrom": {"C": [[5.808, 5.596, 10.079], [1.842, 5.758, 4.375], [9.823, 1.028, 4.341], [9.405, 7.801, 9.207], [4.004, 1.202, 6.57], [0.46, 8.433, 3.974], [4.646, 10.287, 1.408], [2.806, 8.108, 5.598], [4.741, 4.445, 5.901], [1.778, 8.313, 6.49], [7.243, 6.441, 3.655], [4.636, 9.225, 0.354], [6.129, 6.254, 4.857], [2.897, 8.866, 2.519], [0.938, 2.874, 3.66], [0.082, 2.419, 4.85], [1.149, 5.564, 7.522], [9.322, 6.708, 5.749], [7.015, 6.18, 10.247], [5.627, 4.045, 3.657], [4.101, 7.463, 5.851], [0.027, 6.649, 2.109], [6.873, 7.507, 7.172], [2.23, 4.168, 1.531], [3.313, 1.422, 7.938], [2.323, 6.798, 10.052], [1.125, 0.629, 6.959], [7.085, 0.097, 1.109], [5.458, 5.857, 2.076], [6.12, 4.472, 2.35], [9.528, 3.601, 4.924], [2.037, 0.653, 8.194], [1.808, 0.38, 5.637], [8.351, 3.511, 5.856], [9.647, 9.137, 1.672], [6.513, 6.981, 2.33], [5.734, 9.033, 10.03], [3.089, 0.789, 5.406], [2.329, 9.683, 8.763], [4.306, 9.614, 2.777], [5.123, 5.547, 7.008], [9.9, 4.355, 10.346], [0.085, 3.694, 2.83], [5.523, 4.86, 4.719], [10.235, 0.064, 7.313], [1.971, 10.243, 2.649], [4.808, 5.931, 0.725], [5.085, 7.385, 4.782], [8.535, 2.481, 2.853], [9.121, 3.728, 3.471], [7.59, 9.291, 3.999], [9.423, 9.492, 6.617], [6.523, 6.162, 6.442], [8.974, 1.267, 3.17], [5.944, 0.524, 1.656], [1.827, 8.455, 7.946], [4.079, 6.631, 6.988], [1.636, 9.444, 10.183], [9.999, 7.944, 2.764], [7.496, 6.968, 0.989], [7.084, 9.665, 10.293]], "H": [[7.402, 10.259, 9.421], [6.387, 7.419, 8.137], [6.588, 1.811, 4.251], [7.867, 2.594, 2.005], [8.713, 3.13, 6.818], [3.416, 9.637, 8.87], [1.493, 1.196, 8.97], [4.033, 1.189, 8.725], [9.873, 0.42, 8.271], [3.095, 2.48, 8.068], [1.84, 4.719, 7.507], [6.39, 8.343, 6.66], [5.981, 1.133, 2.56], [4.676, 6.0, 2.825], [5.943, 3.744, 1.561], [4.7, 0.353, 6.671], [5.667, 8.304, 9.238], [4.659, 7.01, 0.606], [9.008, 3.717, 10.2], [3.853, 0.6, 1.169], [7.751, 6.057, 9.467], [5.246, 3.041, 3.762]], "O": [[8.741, 5.068, 7.986], [0.123, 3.116, 7.829], [5.58, 3.132, 8.188], [3.567, 4.421, 9.269], [2.173, 3.396, 6.174], [0.532, 1.614, 0.784]], "Si": [[2.193, 7.7, 3.929], [8.505, 8.399, 0.255], [7.917, 4.946, 2.783], [0.838, 10.254, 4.116], [2.755, 3.017, 3.087], [8.14, 5.277, 6.473], [5.105, 4.635, 8.67], [0.42, 5.492, 5.64], [8.698, 7.984, 7.547], [0.081, 8.221, 5.741], [0.764, 7.972, 9.417], [2.927, 8.375, 0.583], [0.826, 10.393, 1.131], [0.585, 3.273, 1.071], [5.227, 2.692, 6.609], [9.184, 5.792, 1.111], [3.127, 5.229, 0.269], [8.556, 7.633, 4.044], [8.385, 0.051, 5.323], [7.152, 2.044, 5.598], [10.253, 4.632, 8.498], [0.879, 2.456, 6.517], [1.12, 5.323, 2.701], [3.013, 4.304, 5.038], [3.388, 0.732, 3.511], [8.317, 10.18, 2.429], [2.563, 6.766, 8.138], [5.75, 8.514, 3.465]]}}, "structure_relaxed_by_dft": {"cubic_cell_side_angstrom": 10.417, "positions_angstrom": {"C": [[5.768, 5.68, 10.046], [1.856, 5.751, 4.393], [9.865, 1.055, 4.379], [9.357, 7.742, 9.286], [4.105, 1.2, 6.572], [0.474, 8.401, 4.022], [4.651, 10.352, 1.378], [2.787, 8.116, 5.708], [4.735, 4.423, 5.881], [1.745, 8.151, 6.703], [7.183, 6.435, 3.654], [4.649, 9.318, 0.298], [6.074, 6.248, 4.819], [2.924, 8.88, 2.528], [0.923, 2.876, 3.636], [0.092, 2.417, 4.86], [1.039, 5.454, 7.45], [9.28, 6.607, 5.684], [6.98, 6.246, 10.256], [5.6, 4.036, 3.599], [4.101, 7.517, 5.842], [0.081, 6.654, 2.087], [6.859, 7.511, 7.114], [2.219, 4.207, 1.49], [3.461, 1.429, 7.971], [2.289, 6.893, 9.83], [1.226, 0.663, 6.984], [7.107, 0.139, 1.155], [5.402, 5.892, 2.05], [6.086, 4.507, 2.295], [9.555, 3.611, 4.944], [2.127, 0.784, 8.228], [1.907, 0.331, 5.677], [8.354, 3.483, 5.841], [9.651, 9.124, 1.718], [6.471, 7.002, 2.331], [5.771, 9.119, 10.003], [3.18, 0.77, 5.416], [2.213, 9.784, 8.785], [4.329, 9.654, 2.748], [5.099, 5.544, 6.952], [9.876, 4.361, 10.341], [0.056, 3.67, 2.822], [5.494, 4.848, 4.67], [0.204, 10.039, 7.516], [1.976, 10.221, 2.682], [4.753, 6.006, 0.693], [5.042, 7.416, 4.751], [8.554, 2.486, 2.873], [9.121, 3.754, 3.484], [7.646, 9.275, 4.061], [9.498, 9.393, 6.668], [6.478, 6.164, 6.395], [8.991, 1.276, 3.22], [5.953, 0.569, 1.677], [1.266, 8.946, 7.931], [4.036, 6.591, 6.928], [1.621, 9.524, 10.232], [9.998, 7.92, 2.797], [7.455, 6.986, 1.028], [7.116, 9.725, 10.322]], "H": [[7.505, 10.326, 9.48], [6.283, 7.507, 8.037], [6.532, 1.706, 4.311], [7.876, 2.578, 2.024], [8.688, 3.102, 6.817], [3.252, 9.437, 8.706], [1.586, 1.393, 8.961], [4.173, 1.108, 8.74], [10.2, 0.043, 8.442], [3.327, 2.497, 8.141], [1.756, 4.625, 7.507], [6.484, 8.36, 6.523], [5.969, 1.138, 2.613], [4.623, 6.01, 2.811], [5.915, 3.791, 1.487], [4.816, 0.354, 6.65], [5.735, 8.378, 9.218], [4.61, 7.095, 0.598], [8.974, 3.719, 10.239], [3.859, 0.674, 1.146], [7.732, 6.11, 9.486], [5.281, 3.006, 3.694]], "O": [[8.663, 5.042, 7.978], [0.055, 3.05, 7.833], [5.657, 3.197, 8.183], [3.557, 4.458, 9.208], [2.189, 3.351, 6.203], [0.555, 1.639, 0.811]], "Si": [[2.224, 7.69, 3.961], [8.474, 8.401, 0.313], [7.891, 4.957, 2.759], [0.863, 10.222, 4.169], [2.748, 3.032, 3.072], [8.073, 5.245, 6.449], [5.118, 4.688, 8.648], [0.343, 5.37, 5.566], [8.669, 7.948, 7.615], [0.053, 8.061, 5.77], [0.713, 8.025, 9.497], [2.958, 8.439, 0.509], [0.817, 10.416, 1.189], [0.569, 3.295, 1.062], [5.296, 2.7, 6.618], [9.182, 5.824, 1.077], [3.082, 5.296, 0.176], [8.533, 7.588, 4.039], [8.478, 0.005, 5.415], [7.194, 2.0, 5.61], [10.168, 4.577, 8.483], [0.864, 2.417, 6.531], [1.165, 5.346, 2.688], [2.995, 4.289, 5.053], [3.393, 0.725, 3.522], [8.331, 10.179, 2.495], [2.421, 6.689, 7.875], [5.771, 8.545, 3.466]]}}, "run_times": ["melt and quenches on learned NEPs in LAMMPS, and an anneal on PET-MAD-S 1.6, 6 runs (113 to 117 atoms): 3,181 to 3,476 s each on 4 vCPUs (Intel Xeon).", "r²SCAN+rVV10 relaxation in VASP, 6 runs (113 to 117 atoms): 297 to 1,276 s each on 16 vCPUs (AMD EPYC).", "r²SCAN response to a field in VASP, 4 runs (113 to 117 atoms): 1,336 to 4,397 s each on 16 vCPUs (AMD EPYC, Intel Xeon).", "r²SCAN+rVV10 force constants in VASP, 4 runs (113 to 117 atoms): 323 to 657 s each on 16 vCPUs (AMD EPYC, Intel Xeon).", "r²SCAN+rVV10 elastic constants in VASP, 6 runs (113 to 117 atoms): 561 to 1,703 s each on 16 vCPUs (AMD EPYC, Intel Xeon).", "HSE06 levels in VASP, 4 runs (113 to 117 atoms): 97 to 587 s each on 16 vCPUs (AMD EPYC).", "r²SCAN optical spectrum in VASP, 4 runs (113 to 117 atoms): 320 to 460 s each on 16 vCPUs (AMD EPYC)."]}